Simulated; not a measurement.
{"formula": "Cu2GeS3", "space_group": "Cc", "property": "effective masses", "method": {"name": "r²SCAN without spin–orbit coupling or phonons, as the bare bands' conductivity masses, averaged over each edge's carriers at 300 K", "program": "The DFT code and BoltzTraP2 26.3.1"}, "notes": ["A carrier's mass is the harmonic mean over directions.", "The distance to the next band is the least at one k-point, among the states within 0.1 eV of the edge.", "A density-of-states mass gives the effective density of states at 300 K, and can lie under the conductivity mass where a band isn't parabolic.", "The remaining notes are on the crystal's structure and ground state.", "r²SCAN puts Cu's and Ag's filled d levels too high, so such a compound's gap is typically 0.6 to 1.1 eV too narrow, and can close."], "caution": "Some of these results are doubtful; see the notes after them.", "values": {"electron_mass_mₑ": 0.16, "electron_masses_by_direction_mₑ": {"at 8° from c": 0.13, "along b": 0.18, "at 8° from the normal to the bc plane": 0.19}, "electron_density_of_states_mass_mₑ": 0.14, "effective_density_of_conduction_states_at_300_K_per_cm3": 1.4e+18, "conduction_bottom_at": "Γ", "distance_to_the_next_conduction_band_eV": 0.61, "hole_mass_mₑ": 0.67, "hole_masses_by_direction_mₑ": {"at 4° from the normal to the ab plane": 0.29, "along b": 1.5, "at 4° from a": 2.5}, "hole_density_of_states_mass_mₑ": 1.6, "effective_density_of_valence_states_at_300_K_per_cm3": 5e+19, "valence_top_at": "Γ", "distance_to_the_next_valence_band_eV": 0.03}, "structure": {"cell": {"a": 6.423, "b": 11.212, "c": 6.443, "beta": 109.04}, "sites": [["Cu", "4a", 0, 0.0847, 0], ["Cu", "4a", 0.0039, 0.2523, 0.4994], ["Ge", "4a", 0.0199, 0.4125, 0.0187], ["S", "4a", 0.3793, 0.0823, 0.1329], ["S", "4a", 0.3806, 0.2471, 0.626], ["S", "4a", 0.3839, 0.4155, 0.1242]], "relaxed_in": "r²SCAN", "starting_structure": "a calculated one from the Materials Project"}, "ground_state": {"method": "r²SCAN", "program": "dft", "energy_above_hull_meV_per_atom": 9, "magnetic_order": "none"}, "notes_on_the_results": {"notes": ["The gap of these bands, 0.43 eV, is well under HSE06's with spin–orbit coupling, 1.19, so a light band's mass is probably too light."], "on_the_method": {"known_error": "These bands' gap is far from HSE06's, which our tests don't cover, and a light band's mass can then be off by a factor of two or more."}}, "run_times": {"this_property": ["r²SCAN single point with band energies, 5 runs (12 atoms, 108 k-points): from 19 s (bands at 273 k-points) to 50 s (bands at 320 k-points) on 16 vCPUs, summing to 2.8 min.", "BoltzTraP2, band interpolation and Boltzmann transport (12 atoms, 4 bands, 620 irreducible k-points): 9 s on 4 vCPUs (AMD EPYC).", "Together these used 46 vCPU-minutes."]}}